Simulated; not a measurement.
{"formula": "Sr2PbPuO6", "space_group": "P2_1/c", "property": "magnetic ground state among collinear orders", "method": {"name": "r²SCAN", "program": "dft", "known_error": "On compounds of Ce, Yb and the actinides in our tests, it told rightly whether a magnet has a net moment or is an antiferromagnet in 29 of 41, and gave moments to 30 of 43 that have no magnetic order."}, "notes": ["The moments are spins alone, and a site's is that within a sphere whose radius is about 0.4 of its atom's shortest bond.", "A label such as O1 counts that element's sites, in the structure's order.", "The values with spin–orbit coupling rest on a further run, with no atom moved and the spins started along c. All the others leave it out. A small change in an actinide's spin doesn't show that the coupling matters little.", "A partly filled 5f shell has several states in r²SCAN, and a calculation can end in one that is up to 0.1 eV per atom above the lowest, with another gap and another ranking of the magnetic orders.", "The moments on plutonium are the spins alone, without the orbital moment, which opposes the spin and is usually as large or larger. The real moments on plutonium, and their order, may be quite different, or they may vanish.", "r²SCAN puts the filled 5f levels of plutonium too high and the empty ones too low, so the real gap may be much wider than r²SCAN's, as it was by 1.5 to 2 eV in our tests of three dioxides."], "caution": "Some of these results are doubtful; see the notes after them.", "structure": {"cell": {"a": 5.987, "b": 6.253, "c": 10.422, "beta": 124.7}, "sites": [["Sr", "4e", 0.2304, 0.0537, 0.7447], ["Pb", "2a", 0, 0, 0], ["Pu", "2d", 0.5, 0, 0.5], ["O", "4e", 0.1707, 0.1721, 0.4528], ["O", "4e", 0.2522, 0.7269, 0.4251], ["O", "4e", 0.3935, 0.0609, 0.2754]], "relaxed_in": "r²SCAN", "starting_structure": "a calculated one from the Alexandria database"}, "values": {"magnetic_order": "antiferromagnetic", "kind_of_order_is_decided_in_this_method": true, "net_moment_μB_per_formula_unit": 0.0, "site_moments_μB": {"Pu": [2.12, -2.12], "O1": [0.08, -0.08], "O2": [0.06, -0.06], "O3": [0.06, -0.06]}, "with_spin_orbit": {"sizes_of_spin_moments_μB": {"Pu": 0.03}}, "without_it_on_the_same_k_points": {"sizes_of_spin_moments_μB": {"Pu": 2.12}}, "list_of_orders": [{"order": "the ground state's order (spins opposed in all of the Pu–Pu pairs at 5.99 Å, all at 6.08 Å, none at 6.10 Å and none at 6.25 Å)", "energy_meV_per_magnetic_atom": -9.8}, {"order": "spins opposed in all of the Pu–Pu pairs at 5.99 Å, none at 6.08 Å, all at 6.10 Å and none at 6.25 Å", "energy_meV_per_magnetic_atom": -6.9}, {"order": "spins opposed in all of the Pu–Pu pairs at 5.99 Å, half at 6.08 Å, half at 6.10 Å and none at 6.25 Å", "energy_meV_per_magnetic_atom": -6.9}, {"order": "spins opposed in none of the Pu–Pu pairs at 5.99 Å, half at 6.08 Å, half at 6.10 Å and all at 6.25 Å", "energy_meV_per_magnetic_atom": -6.6}, {"order": "parallel spins", "energy_meV_per_magnetic_atom": 0}]}, "ground_state": {"method": "r²SCAN", "program": "dft", "energy_above_hull_meV_per_atom": 54}, "notes_on_the_results": {"notes": ["By their coarse meshes of k-points, the list's energies can be several meV off.", "Spins are opposed in all of the Pu–Pu pairs at 5.99 Å and in all at 6.08 Å. The spins form alternating (1 0 −2) layers, 4.9 Å apart.", "This is the lowest state found from nine collinear starts. The list's distances and energies, per Pu, are from rougher runs with fewer k-points, on the structure relaxed from parallel spins. With the full k-points, and relaxed only where that promised a gain, this state lies 9.7 meV per Pu below parallel spins. Relaxing this order promised next to no gain, so its structure is the one to which the parallel start relaxed. The list leaves out further states, from −3.1 up.", "The ground state's band edges weren't searched for again with spin–orbit coupling, so its gap with that may be too wide.", "A run with spin–orbit coupling can settle in several states, so it was started both afresh and from the saved density of a run without the coupling. A further start, from very small moments on Pu, ended 12 meV per Pu atom below the lower of those, which had a gap of 0.71 eV. So that further start gives the values with the coupling. In the state that is given, Pu's spin density nearly cancels within the atom, so its moment may exist only without the coupling. These starts can't rule out a still lower state. Each run that read the density was on the DFT code, and its time includes a repeat of the run that saved it."]}}